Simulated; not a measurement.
{"formula": "CaIr2Zn3", "space_group": "Cmcm", "property": "relaxed structure and formation energy", "method": {"name": "r²SCAN", "program": "dft", "known_error": "On alloys and other crystals with few anions or none in our tests, it missed measured formation enthalpies by 0.05 eV per atom and volumes by 1.5% on average. Its competing phases and elements may have used any of our builds. Put on one zero, their energies agreed within 0.13 meV per atom in nine of ten, but about one magnetic run in fifty ended in another state."}, "notes": ["A learned potential took the relaxation's first steps, and DFT finished it. No distortion of lower symmetry was looked for, except any that an order of spins or orbitals brings, so the crystal may be unstable against one.", "The values with spin–orbit coupling rest on a further run, with no atom moved. All the others leave it out.", "The hull is built from a list of measured and predicted phases of these elements, in the same method. Most of those were relaxed by a learned potential and then loosely by DFT, which in a few left the potential's cell as it was.", "In our tests the cohesive energies of 22 transition metals missed by 0.4 eV per atom on average, and a compound carries its elements' errors in proportion.", "The states at the Fermi level are averaged over about 0.1 eV.", "A label such as Zn1 counts that element's sites, in the structure's order.", "The formation energy is relative to fcc Ca, fcc Ir and hcp Zn."], "structure": {"cell": {"a": 9.252, "b": 8.12, "c": 5.663}, "sites": [["Ca", "4c", 0, 0.1433, 0.25], ["Ir", "8e", 0.2748, 0, 0], ["Zn", "4c", 0, 0.524, 0.25], ["Zn", "8g", 0.1955, 0.7624, 0.25]], "relaxed_in": "r²SCAN", "before_relaxation": {"source": "a calculated one from the Open Quantum Materials Database", "space_group": "Cmcm", "cell": {"a": 9.309, "b": 8.266, "c": 5.672}, "sites": [["Ca", "4c", 0, 0.1413, 0.25], ["Ir", "8e", 0.2724, 0, 0], ["Zn", "4c", 0, 0.5195, 0.25], ["Zn", "8g", 0.1948, 0.7616, 0.25]]}}, "values": {"formation_energy_eV_per_atom": -0.385, "energy_above_hull_meV_per_atom": 44, "cohesive_energy_eV_per_atom": 3.84, "band_gap_eV": 0.0, "states_at_fermi_level_per_eV_per_atom": 0.41, "unenhanced_sommerfeld_coefficient_mJ_per_K2_per_mol_of_atoms": 0.98, "density_g_per_cm3": 9.69, "volume_Å3_per_atom": 17.73, "magnetic_order": "none", "formation_energy_with_spin_orbit_eV_per_atom": -0.379, "band_gap_with_spin_orbit_eV": 0.0, "states_at_fermi_level_with_spin_orbit_per_eV_per_atom": 0.44, "dimensions_of_bonding": 3, "is_polar": false, "nearest_neighbours_Å": {"Ir–Zn": 2.5, "Ca–Zn": 2.98}, "neighbours": {"Ca": "9 Zn at 2.98 to 3.58 Å, 4 Ir at 3.13 Å and 2 Ca at 3.67 Å", "Ir": "6 Zn (2 at 2.50, 2 at 2.53 and 2 at 2.57 Å), 2 Ir at 2.83 Å and 2 Ca at 3.13 Å", "Zn1": "4 Ir at 2.53 Å, 4 Zn (2 at 2.65 and 2 at 2.86 Å) and 1 Ca at 3.09 Å", "Zn2": "4 Ir (2 at 2.50 and 2 at 2.57 Å), 3 Zn (1 at 2.65 and 2 at 3.01 Å) and 4 Ca (1 at 2.98, 2 at 3.45 and 1 at 3.58 Å) [2 more Zn at 3.53 to 3.62 Å]"}, "lowest_mixture_of_other_formulas": [{"formula": "CaIr4Zn8", "space_group": "I4/mmm", "share_of_atoms": 0.578, "formation_energy_eV_per_atom": -0.36, "structure_is_from": "Alexandria"}, {"formula": "CaIrZn2", "space_group": "Pnma", "share_of_atoms": 0.222, "formation_energy_eV_per_atom": -0.457, "structure_is_by_analogy": true}, {"formula": "Ca2Ir3Zn", "space_group": "Pmna", "share_of_atoms": 0.2, "formation_energy_eV_per_atom": -0.571, "structure_is_from": "our own calculations"}], "energy_above_that_mixture_meV_per_atom": 39}, "notes_on_the_results": {"notes": ["The crystal lies 44 meV per atom above another structure of this formula, one built by analogy with a form of CaNi₂Zn₃, in space group P6/mmm. That structure has a formation energy of −0.429 eV per atom and 17.1 Å³ per atom, and is listed with 18 atoms in its primitive cell. On its own mesh of k-points, that structure's gap is zero in r²SCAN.", "The relaxed crystal is itself among the listed phases, one from OQMD.", "No lower state came from starting with parallel or opposed spins."]}, "run_times": {"relaxation_and_ground_state": ["The learned potential PET-MAD, first guess at the structure, which DFT may not use (12 atoms): 14 s on 4 vCPUs (AMD EPYC).", "r²SCAN single point, 8 runs (12 atoms): from 12 s (192 k-points, light settings) to 36 s (180 k-points, spin-polarised, light settings) on 4 vCPUs (AMD EPYC), summing to 3.1 min.", "r²SCAN single point, 4 runs: from 10 s (12 atoms, 420 k-points) to 17 s (24 atoms, 96 k-points, spin-polarised, light settings) on 16 vCPUs (AMD EPYC), summing to 52 s.", "r²SCAN relaxation, 2 runs (12 atoms): 11 s (180 k-points, 6 steps) and 21 s (420 k-points, 4 steps) on 16 vCPUs (AMD EPYC).", "r²SCAN single point with band energies (12 atoms, 200 k-points, bands at 168 k-points): 9 s on 16 vCPUs (AMD EPYC).", "r²SCAN single point with density of states (12 atoms, 108 k-points, 864-point k-mesh for the density of states): 10 s on 16 vCPUs (AMD EPYC).", "r²SCAN+SOC single point with density of states (12 atoms, 108 k-points, 864-point k-mesh for the density of states): 59 s on 16 vCPUs (AMD EPYC).", "Together these used 56 vCPU-minutes."]}}